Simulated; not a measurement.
{"material": "amorphous Ge₀.₆Al₀.₄O₁.₁N₀.₄₇ on 4H-SiC", "family": "amorphous insulators on GaN and silicon carbide", "design": {"channel": "4H-SiC", "host": "Ge", "guest": "Al", "share": 0.4, "nitrogen": 0.3}, "what": "one periodic stack of amorphous Ge₀.₆Al₀.₄O₁.₁N₀.₄₇ and 4H-SiC(0001), with two interfaces", "formula": "Al18C120Ge27H24N24O57Si120", "method": "Quenched from the melt with the learned potential PET-MAD, and partly relaxed in r²SCAN with the channel's inner planes held. The barriers use this stack's line-up, HSE06 edges for the channel, and dielectric-dependent PBE0 edges for the vibrating glass. The channel is two mirrored halves, whose backs are capped with hydrogen and face each other across a gap.", "check_against_measurements": {"summary": "Barriers for holes were compared with 18 photoemission values from three groups, mostly of simple oxides on GaN. A change of insulator within one group's values was 0.63 eV off, against 1.03 eV for predicting no change, but among the metal oxides alone it was hardly better than predicting no change. Barriers for electrons failed the same check (1.6 eV off, no better than no change), and oxynitrides, the interface's own dipole and the other properties are unchecked.", "properties": {"barrier for holes": {"bar": "missed, with an error in a change of 0.63 eV, where 0.5 was allowed and predicting no change gives 1.03", "least_change_taken_as_resolved": "0.65 eV"}}, "failed": {"barrier for electrons": "an error in a change of 1.63 eV, against a bar of 0.50 and 1.60 for predicting no change"}}, "known_limit": "Against 12 measured cases on GaN and SiC, ten of this method's conduction edges were within about 0.8 eV, as often high as low. MgO's was about 3 eV too low, and that of an oxide of Al and Ti 1.5 eV too high. So a change in the barrier for electrons between insulators was no better than predicting none.", "caveats": ["By our own rule, a cell is partly crystallised if its cations' strongest Bragg peak is over half a perfect crystal's. Glassy ones have 0.15 to 0.4 of it, and some lie between.", "The hybrid's gaps of these glasses can miss those of real films by about 2 eV either way. Silica's is 9.9 eV against a measured 8.9 (Afanas'ev and Stesmans, 2000), and MgO's barriers on GaN are 2.3 eV for holes and 0.1 for electrons, against a measured 1.2 and 2.8 (Supardan and colleagues, 2019)."], "quench_ps": 14.4, "partly_crystallised": false, "strongest_bragg_peak_of_the_cations": 0.233, "barriers_ev": {"electrons": -0.022, "holes": 2.008}, "r2scan_gap_at_one_k_point_ev": 2.208, "largest_force_left_ev_angstrom": 0.042, "structure_from_learned_potential": {"lattice_angstrom": [[9.228, 5.328, 0.0], [-9.228, 5.328, 0.0], [0.0, 0.0, 45.133]], "sites_fractional": [["Si", 0.9989, 0.5001, 0.6084], ["Si", 0.1659, 0.8321, 0.6069], ["Si", 0.0043, 0.0041, 0.606], ["Si", 0.1676, 0.3367, 0.609], ["Si", 0.3303, 0.6692, 0.6095], ["Si", 0.3362, 0.1639, 0.6074], ["Si", 0.5013, 0.4954, 0.6108], ["Si", 0.6635, 0.8344, 0.6069], ["Si", 0.5014, 0.0013, 0.6053], ["Si", 0.6676, 0.33, 0.6059], ["Si", 0.8366, 0.6773, 0.6103], ["Si", 0.8317, 0.1647, 0.6052], ["C", 0.1645, 0.6649, 0.593], ["C", 0.3327, 0.9985, 0.5926], ["C", 0.1711, 0.1716, 0.5942], ["C", 0.336, 0.5018, 0.596], ["C", 0.4976, 0.8321, 0.5932], ["C", 0.5002, 0.3322, 0.5936], ["C", 0.6656, 0.6661, 0.5956], ["C", 0.8335, 0.9983, 0.5927], ["C", 0.6677, 0.1658, 0.591], ["C", 0.8335, 0.5055, 0.5953], ["C", 0.0005, 0.8356, 0.5932], ["C", 0.0003, 0.3338, 0.5935], ["Si", 0.1662, 0.6661, 0.5517], ["Si", 0.333, 0.9996, 0.5512], ["Si", 0.1678, 0.1681, 0.5518], ["Si", 0.3339, 0.5004, 0.5528], ["Si", 0.499, 0.8326, 0.5515], ["Si", 0.4997, 0.3334, 0.5518], ["Si", 0.6663, 0.6659, 0.5525], ["Si", 0.8331, 0.9994, 0.5511], ["Si", 0.6668, 0.1665, 0.5504], ["Si", 0.8338, 0.502, 0.5524], ["Si", 0.9995, 0.8329, 0.5515], ["Si", 0.0005, 0.334, 0.5516], ["C", 0.1667, 0.5, 0.5376], ["C", 0.3333, 0.8333, 0.5376], ["C", 0.1667, 1.0, 0.5376], ["C", 0.3333, 0.3333, 0.5376], ["C", 0.5, 0.6667, 0.5376], ["C", 0.5, 0.1667, 0.5376], ["C", 0.6667, 0.5, 0.5376], ["C", 0.8333, 0.8333, 0.5376], ["C", 0.6667, 1.0, 0.5376], ["C", 0.8333, 0.3333, 0.5376], ["C", 0.0, 0.6667, 0.5376], ["C", 0.0, 0.1667, 0.5376], ["Si", 0.1667, 0.5, 0.4956], ["Si", 0.3333, 0.8333, 0.4956], ["Si", 0.1667, 1.0, 0.4956], ["Si", 0.3333, 0.3333, 0.4956], ["Si", 0.5, 0.6667, 0.4956], ["Si", 0.5, 0.1667, 0.4956], ["Si", 0.6667, 0.5, 0.4956], ["Si", 0.8333, 0.8333, 0.4956], ["Si", 0.6667, 1.0, 0.4956], ["Si", 0.8333, 0.3333, 0.4956], ["Si", 0.0, 0.6667, 0.4956], ["Si", 0.0, 0.1667, 0.4956], ["C", 0.1667, 0.6667, 0.4816], ["C", 0.3333, 0.0, 0.4816], ["C", 0.1667, 0.1667, 0.4816], ["C", 0.3333, 0.5, 0.4816], ["C", 0.5, 0.8333, 0.4816], ["C", 0.5, 0.3333, 0.4816], ["C", 0.6667, 0.6667, 0.4816], ["C", 0.8333, 0.0, 0.4816], ["C", 0.6667, 0.1667, 0.4816], ["C", 0.8333, 0.5, 0.4816], ["C", 0.0, 0.8333, 0.4816], ["C", 0.0, 0.3333, 0.4816], ["Si", 0.1667, 0.6667, 0.4398], ["Si", 0.3333, 0.0, 0.4398], ["Si", 0.1667, 0.1667, 0.4398], ["Si", 0.3333, 0.5, 0.4398], ["Si", 0.5, 0.8333, 0.4398], ["Si", 0.5, 0.3333, 0.4398], ["Si", 0.6667, 0.6667, 0.4398], ["Si", 0.8333, 0.0, 0.4398], ["Si", 0.6667, 0.1667, 0.4398], ["Si", 0.8333, 0.5, 0.4398], ["Si", 0.0, 0.8333, 0.4398], ["Si", 0.0, 0.3333, 0.4398], ["C", 1.0, 0.5, 0.426], ["C", 0.1667, 0.8333, 0.426], ["C", 0.0, 0.0, 0.426], ["C", 0.1667, 0.3333, 0.426], ["C", 0.3333, 0.6667, 0.426], ["C", 0.3333, 0.1667, 0.426], ["C", 0.5, 0.5, 0.426], ["C", 0.6667, 0.8333, 0.426], ["C", 0.5, 1.0, 0.426], ["C", 0.6667, 0.3333, 0.426], ["C", 0.8333, 0.6667, 0.426], ["C", 0.8333, 0.1667, 0.426], ["Si", 1.0, 0.5, 0.384], ["Si", 0.1667, 0.8333, 0.384], ["Si", 0.0, 0.0, 0.384], ["Si", 0.1667, 0.3333, 0.384], ["Si", 0.3333, 0.6667, 0.384], ["Si", 0.3333, 0.1667, 0.384], ["Si", 0.5, 0.5, 0.384], ["Si", 0.6667, 0.8333, 0.384], ["Si", 0.5, 1.0, 0.384], ["Si", 0.6667, 0.3333, 0.384], ["Si", 0.8333, 0.6667, 0.384], ["Si", 0.8333, 0.1667, 0.384], ["C", 0.1667, 0.6667, 0.3701], ["C", 0.3333, 0.0, 0.3701], ["C", 0.1667, 0.1667, 0.3701], ["C", 0.3333, 0.5, 0.3701], ["C", 0.5, 0.8333, 0.3701], ["C", 0.5, 0.3333, 0.3701], ["C", 0.6667, 0.6667, 0.3701], ["C", 0.8333, 0.0, 0.3701], ["C", 0.6667, 0.1667, 0.3701], ["C", 0.8333, 0.5, 0.3701], ["C", 0.0, 0.8333, 0.3701], ["C", 0.0, 0.3333, 0.3701], ["H", 0.1667, 0.6667, 0.3464], ["H", 0.3333, 0.0, 0.3464], ["H", 0.1667, 0.1667, 0.3464], ["H", 0.3333, 0.5, 0.3464], ["H", 0.5, 0.8333, 0.3464], ["H", 0.5, 0.3333, 0.3464], ["H", 0.6667, 0.6667, 0.3464], ["H", 0.8333, 0.0, 0.3464], ["H", 0.6667, 0.1667, 0.3464], ["H", 0.8333, 0.5, 0.3464], ["H", 0.0, 0.8333, 0.3464], ["H", 0.0, 0.3333, 0.3464], ["Si", 0.0023, 0.5058, 0.0012], ["Si", 0.1639, 0.8366, 0.0009], ["Si", 0.0028, 0.0047, 0.0006], ["Si", 0.17, 0.3388, 0.999], ["Si", 0.3312, 0.6697, 0.0], ["Si", 0.3352, 0.1702, 0.0007], ["Si", 0.5066, 0.505, 0.0006], ["Si", 0.6673, 0.8415, 0.9978], ["Si", 0.4977, 0.998, 0.9996], ["Si", 0.6739, 0.3396, 0.9983], ["Si", 0.8364, 0.6747, 0.0013], ["Si", 0.8403, 0.1715, 0.0003], ["C", 0.1671, 0.6704, 0.015], ["C", 0.3345, 0.0034, 0.0141], ["C", 0.1686, 0.1718, 0.0139], ["C", 0.3369, 0.5036, 0.0129], ["C", 0.5001, 0.8341, 0.0139], ["C", 0.5057, 0.3366, 0.0135], ["C", 0.6682, 0.6741, 0.0137], ["C", 0.8351, 0.0039, 0.0135], ["C", 0.6695, 0.1695, 0.0117], ["C", 0.835, 0.5046, 0.0143], ["C", 0.0006, 0.8388, 0.0152], ["C", 0.0038, 0.3379, 0.014], ["Si", 0.1668, 0.6674, 0.0562], ["Si", 0.3336, 0.0004, 0.0558], ["Si", 0.1668, 0.1676, 0.0557], ["Si", 0.3339, 0.5006, 0.0554], ["Si", 0.5, 0.8331, 0.0555], ["Si", 0.5016, 0.3338, 0.0556], ["Si", 0.6666, 0.6684, 0.0556], ["Si", 0.8333, 0.0004, 0.0556], ["Si", 0.667, 0.1674, 0.055], ["Si", 0.8333, 0.5006, 0.0559], ["Si", 0.0001, 0.8342, 0.0563], ["Si", 0.0009, 0.3338, 0.0558], ["C", 0.1667, 0.5, 0.0696], ["C", 0.3333, 0.8333, 0.0696], ["C", 0.1667, 1.0, 0.0696], ["C", 0.3333, 0.3333, 0.0696], ["C", 0.5, 0.6667, 0.0696], ["C", 0.5, 0.1667, 0.0696], ["C", 0.6667, 0.5, 0.0696], ["C", 0.8333, 0.8333, 0.0696], ["C", 0.6667, 1.0, 0.0696], ["C", 0.8333, 0.3333, 0.0696], ["C", 0.0, 0.6667, 0.0696], ["C", 0.0, 0.1667, 0.0696], ["Si", 0.1667, 0.5, 0.1116], ["Si", 0.3333, 0.8333, 0.1116], ["Si", 0.1667, 1.0, 0.1116], ["Si", 0.3333, 0.3333, 0.1116], ["Si", 0.5, 0.6667, 0.1116], ["Si", 0.5, 0.1667, 0.1116], ["Si", 0.6667, 0.5, 0.1116], ["Si", 0.8333, 0.8333, 0.1116], ["Si", 0.6667, 1.0, 0.1116], ["Si", 0.8333, 0.3333, 0.1116], ["Si", 0.0, 0.6667, 0.1116], ["Si", 0.0, 0.1667, 0.1116], ["C", 0.1667, 0.6667, 0.1255], ["C", 0.3333, 0.0, 0.1255], ["C", 0.1667, 0.1667, 0.1255], ["C", 0.3333, 0.5, 0.1255], ["C", 0.5, 0.8333, 0.1255], ["C", 0.5, 0.3333, 0.1255], ["C", 0.6667, 0.6667, 0.1255], ["C", 0.8333, 0.0, 0.1255], ["C", 0.6667, 0.1667, 0.1255], ["C", 0.8333, 0.5, 0.1255], ["C", 0.0, 0.8333, 0.1255], ["C", 0.0, 0.3333, 0.1255], ["Si", 0.1667, 0.6667, 0.1674], ["Si", 0.3333, 0.0, 0.1674], ["Si", 0.1667, 0.1667, 0.1674], ["Si", 0.3333, 0.5, 0.1674], ["Si", 0.5, 0.8333, 0.1674], ["Si", 0.5, 0.3333, 0.1674], ["Si", 0.6667, 0.6667, 0.1674], ["Si", 0.8333, 0.0, 0.1674], ["Si", 0.6667, 0.1667, 0.1674], ["Si", 0.8333, 0.5, 0.1674], ["Si", 0.0, 0.8333, 0.1674], ["Si", 0.0, 0.3333, 0.1674], ["C", 1.0, 0.5, 0.1812], ["C", 0.1667, 0.8333, 0.1812], ["C", 0.0, 0.0, 0.1812], ["C", 0.1667, 0.3333, 0.1812], ["C", 0.3333, 0.6667, 0.1812], ["C", 0.3333, 0.1667, 0.1812], ["C", 0.5, 0.5, 0.1812], ["C", 0.6667, 0.8333, 0.1812], ["C", 0.5, 1.0, 0.1812], ["C", 0.6667, 0.3333, 0.1812], ["C", 0.8333, 0.6667, 0.1812], ["C", 0.8333, 0.1667, 0.1812], ["Si", 1.0, 0.5, 0.2232], ["Si", 0.1667, 0.8333, 0.2232], ["Si", 0.0, 0.0, 0.2232], ["Si", 0.1667, 0.3333, 0.2232], ["Si", 0.3333, 0.6667, 0.2232], ["Si", 0.3333, 0.1667, 0.2232], ["Si", 0.5, 0.5, 0.2232], ["Si", 0.6667, 0.8333, 0.2232], ["Si", 0.5, 1.0, 0.2232], ["Si", 0.6667, 0.3333, 0.2232], ["Si", 0.8333, 0.6667, 0.2232], ["Si", 0.8333, 0.1667, 0.2232], ["C", 0.1667, 0.6667, 0.2371], ["C", 0.3333, 0.0, 0.2371], ["C", 0.1667, 0.1667, 0.2371], ["C", 0.3333, 0.5, 0.2371], ["C", 0.5, 0.8333, 0.2371], ["C", 0.5, 0.3333, 0.2371], ["C", 0.6667, 0.6667, 0.2371], ["C", 0.8333, 0.0, 0.2371], ["C", 0.6667, 0.1667, 0.2371], ["C", 0.8333, 0.5, 0.2371], ["C", 0.0, 0.8333, 0.2371], ["C", 0.0, 0.3333, 0.2371], ["H", 0.1667, 0.6667, 0.2608], ["H", 0.3333, 0.0, 0.2608], ["H", 0.1667, 0.1667, 0.2608], ["H", 0.3333, 0.5, 0.2608], ["H", 0.5, 0.8333, 0.2608], ["H", 0.5, 0.3333, 0.2608], ["H", 0.6667, 0.6667, 0.2608], ["H", 0.8333, 0.0, 0.2608], ["H", 0.6667, 0.1667, 0.2608], ["H", 0.8333, 0.5, 0.2608], ["H", 0.0, 0.8333, 0.2608], ["H", 0.0, 0.3333, 0.2608], ["N", 0.697, 0.3628, 0.9587], ["Ge", 0.6872, 0.5253, 0.9466], ["Ge", 0.5462, 0.1634, 0.6649], ["O", 0.2915, 0.5316, 0.7025], ["Al", 0.3524, 0.85, 0.8345], ["O", 0.4553, 0.627, 0.9109], ["N", 0.6952, 0.4268, 0.8309], ["O", 0.3378, 0.2189, 0.8576], ["O", 0.4455, 0.8144, 0.7199], ["N", 0.0047, 0.497, 0.647], ["N", 0.2611, 0.9173, 0.8593], ["O", 0.986, 0.5229, 0.8626], ["O", 0.6813, 0.1472, 0.9228], ["Al", 0.3167, 0.856, 0.9453], ["Al", 0.5102, 0.3694, 0.8415], ["Ge", 0.7214, 0.3849, 0.7914], ["Ge", 0.9172, 0.8754, 0.6679], ["O", 0.8153, 0.0648, 0.7477], ["Ge", 0.9038, 0.92, 0.8871], ["Ge", 0.2715, 0.6647, 0.721], ["N", 0.0276, 0.0331, 0.8563], ["Ge", 0.8245, 0.3145, 0.9389], ["O", 0.5877, 0.1799, 0.8681], ["O", 0.6694, 0.8651, 0.9621], ["O", 0.5873, 0.5556, 0.7071], ["O", 0.3904, 0.5083, 0.7616], ["O", 0.001, 0.4955, 0.9648], ["Al", 0.0164, 0.3786, 0.8719], ["O", 0.1828, 0.7307, 0.8114], ["N", 0.0087, 0.2808, 0.6982], ["Al", 0.4877, 0.9906, 0.7134], ["Al", 0.1846, 0.853, 0.8958], ["Al", 0.6989, 0.6017, 0.7381], ["O", 0.5167, 0.0117, 0.6413], ["O", 0.6645, 0.8471, 0.6433], ["O", 0.8566, 0.1811, 0.9627], ["N", 0.1718, 0.3438, 0.9601], ["N", 0.6765, 0.1956, 0.801], ["N", 0.881, 0.2107, 0.8495], ["Ge", 0.5975, 0.6264, 0.8902], ["Ge", 0.9411, 0.8655, 0.8116], ["Al", 0.7716, 0.9136, 0.7702], ["N", 0.9251, 0.5052, 0.7961], ["O", 0.7007, 0.5654, 0.9089], ["O", 0.1838, 0.4701, 0.8142], ["Ge", 0.9296, 0.1021, 0.7178], ["Ge", 0.4355, 0.3826, 0.7745], ["Al", 0.6378, 0.8293, 0.8363], ["O", 0.0784, 0.9237, 0.6907], ["N", 0.8276, 0.951, 0.6909], ["O", 0.4814, 0.9741, 0.9641], ["N", 0.3121, 0.2725, 0.6925], ["Ge", 0.1153, 0.5526, 0.7928], ["N", 0.7152, 0.7967, 0.8721], ["O", 0.6664, 0.3089, 0.6412], ["O", 0.8615, 0.0262, 0.9149], ["Ge", 0.8901, 0.5491, 0.8345], ["Ge", 0.2994, 0.2925, 0.9423], ["O", 0.3054, 0.6693, 0.9639], ["O", 0.6681, 0.7275, 0.7596], ["Ge", 0.0635, 0.7903, 0.7197], ["N", 0.6272, 0.4398, 0.7656], ["N", 0.8076, 0.9317, 0.8142], ["O", 0.3448, 0.9915, 0.9162], ["O", 0.3621, 0.7053, 0.8566], ["Ge", 0.6895, 0.1541, 0.8404], ["O", 0.3342, 0.1787, 0.9645], ["Al", 0.1586, 0.6752, 0.6608], ["Ge", 0.203, 0.3511, 0.6925], ["Ge", 0.5662, 0.0441, 0.778], ["Al", 0.2872, 0.3151, 0.8844], ["O", 0.3467, 0.1498, 0.6435], ["N", 0.8372, 0.686, 0.9633], ["O", 0.6439, 0.0792, 0.6895], ["N", 0.1726, 0.9111, 0.7507], ["O", 0.3823, 0.0319, 0.6893], ["O", 0.5042, 0.4809, 0.6468], ["Ge", 0.1316, 0.0717, 0.7683], ["Ge", 0.5037, 0.4113, 0.6835], ["O", 0.1569, 0.8211, 0.6427], ["Ge", 0.956, 0.1185, 0.8275], ["O", 0.1555, 0.1995, 0.9129], ["O", 0.9412, 0.8987, 0.7722], ["O", 0.4101, 0.3976, 0.8138], ["O", 0.4801, 0.4957, 0.8633], ["Al", 0.6847, 0.9787, 0.9321], ["N", 0.9899, 0.3602, 0.9157], ["N", 0.1536, 0.837, 0.9635], ["O", 0.3941, 0.9551, 0.7983], ["O", 0.3211, 0.1972, 0.7692], ["O", 0.0206, 0.0149, 0.6423], ["O", 0.004, 0.001, 0.9638], ["O", 0.8452, 0.712, 0.6473], ["O", 0.0707, 0.1741, 0.7965], ["Al", 0.0079, 0.1969, 0.933], ["O", 0.8794, 0.688, 0.7254], ["O", 0.1418, 0.9779, 0.8089], ["O", 0.9152, 0.7278, 0.8355], ["N", 0.223, 0.7061, 0.914], ["O", 0.314, 0.679, 0.645], ["O", 0.0897, 0.1223, 0.7334], ["O", 0.5338, 0.9057, 0.9048], ["Al", 0.1471, 0.5314, 0.9402], ["O", 0.5863, 0.89, 0.7774], ["Ge", 0.3832, 0.7278, 0.8953], ["Al", 0.3458, 0.5202, 0.8337], ["Al", 0.5202, 0.0726, 0.9001], ["Ge", 0.0004, 0.84, 0.9467], ["O", 0.5258, 0.091, 0.7452], ["Al", 0.2547, 0.0835, 0.6785], ["Ge", 0.9743, 0.325, 0.6601], ["O", 0.5003, 0.6794, 0.8149], ["O", 0.5811, 0.3029, 0.6911], ["O", 0.5701, 0.9543, 0.8396], ["O", 0.1493, 0.3369, 0.6463], ["O", 0.4193, 0.3592, 0.9131], ["O", 0.2003, 0.4026, 0.8677], ["Al", 0.4934, 0.6888, 0.7739], ["Ge", 0.2018, 0.0371, 0.8468], ["N", 0.2497, 0.6669, 0.7626], ["Ge", 0.2417, 0.8328, 0.7756], ["Ge", 0.7232, 0.0025, 0.6657], ["N", 0.8344, 0.1624, 0.6432], ["N", 0.0133, 0.8544, 0.9068], ["O", 0.5216, 0.4989, 0.964], ["N", 0.1411, 0.6929, 0.7015]]}, "structure_after_r2scan": {"lattice_angstrom": [[9.228, 5.328, 0.0], [-9.228, 5.328, 0.0], [0.0, 0.0, 45.133]], "sites_fractional": [["Si", 0.9973, 0.498, 0.608], ["Si", 0.1651, 0.8307, 0.6065], ["Si", 0.0041, 0.0022, 0.606], ["Si", 0.1664, 0.335, 0.6089], ["Si", 0.33, 0.6679, 0.609], ["Si", 0.3363, 0.1622, 0.607], ["Si", 0.5001, 0.4935, 0.6105], ["Si", 0.6626, 0.8325, 0.6065], ["Si", 0.5004, 0.9993, 0.6048], ["Si", 0.6663, 0.3282, 0.6059], ["Si", 0.835, 0.675, 0.6097], ["Si", 0.8303, 0.1627, 0.605], ["C", 0.1636, 0.6634, 0.5929], ["C", 0.3318, 0.9967, 0.5923], ["C", 0.1706, 0.1702, 0.5944], ["C", 0.3349, 0.5002, 0.596], ["C", 0.4971, 0.8307, 0.5929], ["C", 0.4997, 0.3311, 0.5935], ["C", 0.6641, 0.6643, 0.5953], ["C", 0.8334, 0.9969, 0.5928], ["C", 0.6669, 0.1646, 0.5909], ["C", 0.8322, 0.5034, 0.5952], ["C", 0.9999, 0.8343, 0.593], ["C", 0.9994, 0.332, 0.5935], ["Si", 0.166, 0.6658, 0.5516], ["Si", 0.3329, 0.9992, 0.5511], ["Si", 0.1678, 0.1679, 0.5518], ["Si", 0.3337, 0.5, 0.5527], ["Si", 0.4989, 0.8323, 0.5514], ["Si", 0.4996, 0.3331, 0.5517], ["Si", 0.666, 0.6656, 0.5524], ["Si", 0.8331, 0.9991, 0.5511], ["Si", 0.6666, 0.1662, 0.5504], ["Si", 0.8334, 0.5016, 0.5523], ["Si", 0.9994, 0.8328, 0.5514], ["Si", 0.0003, 0.3335, 0.5516], ["C", 0.1667, 0.5, 0.5376], ["C", 0.3333, 0.8333, 0.5376], ["C", 0.1667, 1.0, 0.5376], ["C", 0.3333, 0.3333, 0.5376], ["C", 0.5, 0.6667, 0.5376], ["C", 0.5, 0.1667, 0.5376], ["C", 0.6667, 0.5, 0.5376], ["C", 0.8333, 0.8333, 0.5376], ["C", 0.6667, 1.0, 0.5376], ["C", 0.8333, 0.3333, 0.5376], ["C", 0.0, 0.6667, 0.5376], ["C", 0.0, 0.1667, 0.5376], ["Si", 0.1667, 0.5, 0.4956], ["Si", 0.3333, 0.8333, 0.4956], ["Si", 0.1667, 1.0, 0.4956], ["Si", 0.3333, 0.3333, 0.4956], ["Si", 0.5, 0.6667, 0.4956], ["Si", 0.5, 0.1667, 0.4956], ["Si", 0.6667, 0.5, 0.4956], ["Si", 0.8333, 0.8333, 0.4956], ["Si", 0.6667, 1.0, 0.4956], ["Si", 0.8333, 0.3333, 0.4956], ["Si", 0.0, 0.6667, 0.4956], ["Si", 0.0, 0.1667, 0.4956], ["C", 0.1667, 0.6667, 0.4816], ["C", 0.3333, 0.0, 0.4816], ["C", 0.1667, 0.1667, 0.4816], ["C", 0.3333, 0.5, 0.4816], ["C", 0.5, 0.8333, 0.4816], ["C", 0.5, 0.3333, 0.4816], ["C", 0.6667, 0.6667, 0.4816], ["C", 0.8333, 0.0, 0.4816], ["C", 0.6667, 0.1667, 0.4816], ["C", 0.8333, 0.5, 0.4816], ["C", 0.0, 0.8333, 0.4816], ["C", 0.0, 0.3333, 0.4816], ["Si", 0.1667, 0.6667, 0.4398], ["Si", 0.3333, 0.0, 0.4398], ["Si", 0.1667, 0.1667, 0.4398], ["Si", 0.3333, 0.5, 0.4398], ["Si", 0.5, 0.8333, 0.4398], ["Si", 0.5, 0.3333, 0.4398], ["Si", 0.6667, 0.6667, 0.4398], ["Si", 0.8333, 0.0, 0.4398], ["Si", 0.6667, 0.1667, 0.4398], ["Si", 0.8333, 0.5, 0.4398], ["Si", 0.0, 0.8333, 0.4398], ["Si", 0.0, 0.3333, 0.4398], ["C", 1.0, 0.5, 0.426], ["C", 0.1667, 0.8333, 0.426], ["C", 0.0, 0.0, 0.426], ["C", 0.1667, 0.3333, 0.426], ["C", 0.3333, 0.6667, 0.426], ["C", 0.3333, 0.1667, 0.426], ["C", 0.5, 0.5, 0.426], ["C", 0.6667, 0.8333, 0.426], ["C", 0.5, 1.0, 0.426], ["C", 0.6667, 0.3333, 0.426], ["C", 0.8333, 0.6667, 0.426], ["C", 0.8333, 0.1667, 0.426], ["Si", 1.0, 0.5, 0.384], ["Si", 0.1667, 0.8333, 0.384], ["Si", 0.0, 0.0, 0.384], ["Si", 0.1667, 0.3333, 0.384], ["Si", 0.3333, 0.6667, 0.384], ["Si", 0.3333, 0.1667, 0.384], ["Si", 0.5, 0.5, 0.384], ["Si", 0.6667, 0.8333, 0.384], ["Si", 0.5, 1.0, 0.384], ["Si", 0.6667, 0.3333, 0.384], ["Si", 0.8333, 0.6667, 0.384], ["Si", 0.8333, 0.1667, 0.384], ["C", 0.1667, 0.6667, 0.3701], ["C", 0.3333, 0.0, 0.3701], ["C", 0.1667, 0.1667, 0.3701], ["C", 0.3333, 0.5, 0.3701], ["C", 0.5, 0.8333, 0.3701], ["C", 0.5, 0.3333, 0.3701], ["C", 0.6667, 0.6667, 0.3701], ["C", 0.8333, 0.0, 0.3701], ["C", 0.6667, 0.1667, 0.3701], ["C", 0.8333, 0.5, 0.3701], ["C", 0.0, 0.8333, 0.3701], ["C", 0.0, 0.3333, 0.3701], ["H", 0.1667, 0.6667, 0.3464], ["H", 0.3333, 0.0, 0.3464], ["H", 0.1667, 0.1667, 0.3464], ["H", 0.3333, 0.5, 0.3464], ["H", 0.5, 0.8333, 0.3464], ["H", 0.5, 0.3333, 0.3464], ["H", 0.6667, 0.6667, 0.3464], ["H", 0.8333, 0.0, 0.3464], ["H", 0.6667, 0.1667, 0.3464], ["H", 0.8333, 0.5, 0.3464], ["H", 0.0, 0.8333, 0.3464], ["H", 0.0, 0.3333, 0.3464], ["Si", 0.0007, 0.5022, 0.0009], ["Si", 0.1626, 0.8336, 0.0008], ["Si", 0.0007, 0.0018, 0.0005], ["Si", 0.1687, 0.3364, 0.999], ["Si", 0.33, 0.6669, 0.0001], ["Si", 0.3338, 0.1674, 0.0004], ["Si", 0.5048, 0.5013, 0.0002], ["Si", 0.6648, 0.8372, 0.998], ["Si", 0.495, 0.994, 0.9994], ["Si", 0.672, 0.3352, 0.9983], ["Si", 0.8343, 0.6711, 0.0012], ["Si", 0.8378, 0.1676, 0.0007], ["C", 0.1657, 0.6676, 0.0148], ["C", 0.3331, 0.001, 0.014], ["C", 0.1671, 0.1691, 0.0136], ["C", 0.336, 0.5013, 0.0127], ["C", 0.4986, 0.8314, 0.014], ["C", 0.5038, 0.3336, 0.0134], ["C", 0.6664, 0.6704, 0.0135], ["C", 0.8336, 0.0006, 0.0135], ["C", 0.6672, 0.1655, 0.0116], ["C", 0.8337, 0.5016, 0.014], ["C", 0.999, 0.8362, 0.0149], ["C", 0.002, 0.3349, 0.014], ["Si", 0.1664, 0.6669, 0.0561], ["Si", 0.3333, 0.0, 0.0557], ["Si", 0.1665, 0.1671, 0.0556], ["Si", 0.3339, 0.5003, 0.0554], ["Si", 0.4996, 0.8324, 0.0556], ["Si", 0.5013, 0.3333, 0.0555], ["Si", 0.6661, 0.6677, 0.0556], ["Si", 0.8331, 0.9997, 0.0556], ["Si", 0.6664, 0.1665, 0.0551], ["Si", 0.8332, 0.5001, 0.0558], ["Si", 0.9998, 0.8338, 0.0562], ["Si", 0.0008, 0.3334, 0.0558], ["C", 0.1667, 0.5, 0.0696], ["C", 0.3333, 0.8333, 0.0696], ["C", 0.1667, 1.0, 0.0696], ["C", 0.3333, 0.3333, 0.0696], ["C", 0.5, 0.6667, 0.0696], ["C", 0.5, 0.1667, 0.0696], ["C", 0.6667, 0.5, 0.0696], ["C", 0.8333, 0.8333, 0.0696], ["C", 0.6667, 1.0, 0.0696], ["C", 0.8333, 0.3333, 0.0696], ["C", 0.0, 0.6667, 0.0696], ["C", 0.0, 0.1667, 0.0696], ["Si", 0.1667, 0.5, 0.1116], ["Si", 0.3333, 0.8333, 0.1116], ["Si", 0.1667, 1.0, 0.1116], ["Si", 0.3333, 0.3333, 0.1116], ["Si", 0.5, 0.6667, 0.1116], ["Si", 0.5, 0.1667, 0.1116], ["Si", 0.6667, 0.5, 0.1116], ["Si", 0.8333, 0.8333, 0.1116], ["Si", 0.6667, 1.0, 0.1116], ["Si", 0.8333, 0.3333, 0.1116], ["Si", 0.0, 0.6667, 0.1116], ["Si", 0.0, 0.1667, 0.1116], ["C", 0.1667, 0.6667, 0.1255], ["C", 0.3333, 0.0, 0.1255], ["C", 0.1667, 0.1667, 0.1255], ["C", 0.3333, 0.5, 0.1255], ["C", 0.5, 0.8333, 0.1255], ["C", 0.5, 0.3333, 0.1255], ["C", 0.6667, 0.6667, 0.1255], ["C", 0.8333, 0.0, 0.1255], ["C", 0.6667, 0.1667, 0.1255], ["C", 0.8333, 0.5, 0.1255], ["C", 0.0, 0.8333, 0.1255], ["C", 0.0, 0.3333, 0.1255], ["Si", 0.1667, 0.6667, 0.1674], ["Si", 0.3333, 0.0, 0.1674], ["Si", 0.1667, 0.1667, 0.1674], ["Si", 0.3333, 0.5, 0.1674], ["Si", 0.5, 0.8333, 0.1674], ["Si", 0.5, 0.3333, 0.1674], ["Si", 0.6667, 0.6667, 0.1674], ["Si", 0.8333, 0.0, 0.1674], ["Si", 0.6667, 0.1667, 0.1674], ["Si", 0.8333, 0.5, 0.1674], ["Si", 0.0, 0.8333, 0.1674], ["Si", 0.0, 0.3333, 0.1674], ["C", 1.0, 0.5, 0.1812], ["C", 0.1667, 0.8333, 0.1812], ["C", 0.0, 0.0, 0.1812], ["C", 0.1667, 0.3333, 0.1812], ["C", 0.3333, 0.6667, 0.1812], ["C", 0.3333, 0.1667, 0.1812], ["C", 0.5, 0.5, 0.1812], ["C", 0.6667, 0.8333, 0.1812], ["C", 0.5, 1.0, 0.1812], ["C", 0.6667, 0.3333, 0.1812], ["C", 0.8333, 0.6667, 0.1812], ["C", 0.8333, 0.1667, 0.1812], ["Si", 1.0, 0.5, 0.2232], ["Si", 0.1667, 0.8333, 0.2232], ["Si", 0.0, 0.0, 0.2232], ["Si", 0.1667, 0.3333, 0.2232], ["Si", 0.3333, 0.6667, 0.2232], ["Si", 0.3333, 0.1667, 0.2232], ["Si", 0.5, 0.5, 0.2232], ["Si", 0.6667, 0.8333, 0.2232], ["Si", 0.5, 1.0, 0.2232], ["Si", 0.6667, 0.3333, 0.2232], ["Si", 0.8333, 0.6667, 0.2232], ["Si", 0.8333, 0.1667, 0.2232], ["C", 0.1667, 0.6667, 0.2371], ["C", 0.3333, 0.0, 0.2371], ["C", 0.1667, 0.1667, 0.2371], ["C", 0.3333, 0.5, 0.2371], ["C", 0.5, 0.8333, 0.2371], ["C", 0.5, 0.3333, 0.2371], ["C", 0.6667, 0.6667, 0.2371], ["C", 0.8333, 0.0, 0.2371], ["C", 0.6667, 0.1667, 0.2371], ["C", 0.8333, 0.5, 0.2371], ["C", 0.0, 0.8333, 0.2371], ["C", 0.0, 0.3333, 0.2371], ["H", 0.1667, 0.6667, 0.2608], ["H", 0.3333, 0.0, 0.2608], ["H", 0.1667, 0.1667, 0.2608], ["H", 0.3333, 0.5, 0.2608], ["H", 0.5, 0.8333, 0.2608], ["H", 0.5, 0.3333, 0.2608], ["H", 0.6667, 0.6667, 0.2608], ["H", 0.8333, 0.0, 0.2608], ["H", 0.6667, 0.1667, 0.2608], ["H", 0.8333, 0.5, 0.2608], ["H", 0.0, 0.8333, 0.2608], ["H", 0.0, 0.3333, 0.2608], ["N", 0.695, 0.3549, 0.9585], ["Ge", 0.6864, 0.5175, 0.9466], ["Ge", 0.5392, 0.1565, 0.6642], ["O", 0.2876, 0.523, 0.7009], ["Al", 0.3407, 0.8285, 0.8344], ["O", 0.4498, 0.6127, 0.9107], ["N", 0.6841, 0.4019, 0.8304], ["O", 0.327, 0.1986, 0.8571], ["O", 0.4365, 0.8038, 0.72], ["N", 0.0039, 0.4949, 0.6466], ["N", 0.2474, 0.8945, 0.859], ["O", 0.9755, 0.502, 0.8624], ["O", 0.6754, 0.1331, 0.9229], ["Al", 0.3112, 0.8397, 0.9457], ["Al", 0.5009, 0.3519, 0.8416], ["Ge", 0.7115, 0.3614, 0.7907], ["Ge", 0.9136, 0.8698, 0.6676], ["O", 0.809, 0.0525, 0.7475], ["Ge", 0.8963, 0.9051, 0.8872], ["Ge", 0.264, 0.6515, 0.7204], ["N", 0.0247, 0.026, 0.8581], ["Ge", 0.819, 0.3015, 0.9389], ["O", 0.5777, 0.1582, 0.8679], ["O", 0.6643, 0.8558, 0.9622], ["O", 0.582, 0.544, 0.7072], ["O", 0.3862, 0.4931, 0.7614], ["O", 0.9987, 0.4885, 0.9645], ["Al", 0.0059, 0.3578, 0.8723], ["O", 0.1715, 0.7091, 0.8112], ["N", 0.0048, 0.2746, 0.6981], ["Al", 0.4802, 0.9799, 0.7127], ["Al", 0.1767, 0.834, 0.896], ["Al", 0.6942, 0.584, 0.7378], ["O", 0.5148, 0.0072, 0.6408], ["O", 0.6622, 0.8436, 0.6429], ["O", 0.8534, 0.1733, 0.963], ["N", 0.1699, 0.3409, 0.9596], ["N", 0.6655, 0.1727, 0.8006], ["N", 0.8723, 0.1915, 0.849], ["Ge", 0.5893, 0.6086, 0.8898], ["Ge", 0.9291, 0.8404, 0.8089], ["Al", 0.7653, 0.8994, 0.7692], ["N", 0.915, 0.4797, 0.796], ["O", 0.6916, 0.5459, 0.9085], ["O", 0.1811, 0.4544, 0.8136], ["Ge", 0.926, 0.0959, 0.7177], ["Ge", 0.4289, 0.365, 0.7742], ["Al", 0.6325, 0.8122, 0.8362], ["O", 0.0718, 0.9124, 0.6907], ["N", 0.8258, 0.947, 0.6903], ["O", 0.4749, 0.9651, 0.964], ["N", 0.3046, 0.2624, 0.6909], ["Ge", 0.1065, 0.5319, 0.7924], ["N", 0.7096, 0.7805, 0.8722], ["O", 0.6641, 0.304, 0.6411], ["O", 0.8522, 0.0099, 0.9149], ["Ge", 0.8788, 0.5249, 0.8341], ["Ge", 0.2951, 0.2869, 0.9421], ["O", 0.3026, 0.664, 0.9639], ["O", 0.6667, 0.7102, 0.7599], ["Ge", 0.0576, 0.7777, 0.7192], ["N", 0.62, 0.4207, 0.7651], ["N", 0.8026, 0.9123, 0.8137], ["O", 0.3377, 0.9725, 0.9157], ["O", 0.3539, 0.6863, 0.8564], ["Ge", 0.6807, 0.1346, 0.8401], ["O", 0.3318, 0.1743, 0.9641], ["Al", 0.1584, 0.673, 0.66], ["Ge", 0.1974, 0.3429, 0.6902], ["Ge", 0.5551, 0.0217, 0.7776], ["Al", 0.2624, 0.2807, 0.8841], ["O", 0.3493, 0.1455, 0.6432], ["N", 0.834, 0.6809, 0.9629], ["O", 0.6378, 0.0711, 0.6892], ["N", 0.1648, 0.8964, 0.7507], ["O", 0.3754, 0.0222, 0.6888], ["O", 0.5016, 0.4766, 0.6466], ["Ge", 0.1248, 0.0568, 0.7676], ["Ge", 0.4971, 0.4025, 0.6829], ["O", 0.1562, 0.8197, 0.6423], ["Ge", 0.95, 0.0993, 0.8275], ["O", 0.1446, 0.1785, 0.9146], ["O", 0.9345, 0.8848, 0.7704], ["O", 0.4022, 0.3784, 0.8134], ["O", 0.4784, 0.4858, 0.8617], ["Al", 0.6768, 0.9634, 0.9318], ["N", 0.9823, 0.3431, 0.9158], ["N", 0.1507, 0.8311, 0.9633], ["O", 0.3832, 0.9307, 0.7978], ["O", 0.3145, 0.1794, 0.7691], ["O", 0.0232, 0.0109, 0.6426], ["O", 0.0003, 0.9981, 0.9634], ["O", 0.8428, 0.7081, 0.6467], ["O", 0.0636, 0.1563, 0.7962], ["Al", 0.9983, 0.1771, 0.9345], ["O", 0.8742, 0.67, 0.7253], ["O", 0.128, 0.9569, 0.8091], ["O", 0.9016, 0.7037, 0.8331], ["N", 0.2156, 0.6882, 0.9139], ["O", 0.3134, 0.677, 0.6444], ["O", 0.0848, 0.1126, 0.7332], ["O", 0.5273, 0.89, 0.9046], ["Al", 0.1424, 0.5139, 0.9404], ["O", 0.5792, 0.8698, 0.7764], ["Ge", 0.376, 0.7115, 0.8952], ["Al", 0.3412, 0.5028, 0.8337], ["Al", 0.5138, 0.0563, 0.9004], ["Ge", 0.9983, 0.8348, 0.9469], ["O", 0.5191, 0.0762, 0.7452], ["Al", 0.248, 0.0726, 0.6772], ["Ge", 0.9669, 0.3223, 0.6605], ["O", 0.4957, 0.662, 0.8149], ["O", 0.5744, 0.2942, 0.6907], ["O", 0.562, 0.9346, 0.8388], ["O", 0.145, 0.3341, 0.6465], ["O", 0.4051, 0.3458, 0.9112], ["O", 0.189, 0.3801, 0.8675], ["Al", 0.4941, 0.6703, 0.7745], ["Ge", 0.188, 0.0144, 0.847], ["N", 0.2307, 0.6458, 0.7615], ["Ge", 0.2281, 0.8113, 0.7754], ["Ge", 0.7199, 0.9979, 0.6653], ["N", 0.8325, 0.1587, 0.6432], ["N", 0.0075, 0.8414, 0.9069], ["O", 0.5196, 0.4917, 0.9634], ["N", 0.1383, 0.6855, 0.7005]]}, "definitions": "The barrier for holes is the channel's valence edge less the insulator's, and that for electrons is the insulator's conduction edge less the channel's. By our own rule, the glass's valence edge passes over one filled level for every 20 anions, which in oxides usually puts it 0.2 to 0.7 eV under the highest, and with nitrogen can put it further. Its conduction edge passes over up to as many empty levels that are spread over fewer than ten atoms.", "run_times": ["r²SCAN and HSE06 on the channel's crystal (8 atoms): 8 s on 16 vCPUs (Intel Xeon).", "melt, quench and vibrations of the glass with PET-MAD, 6 runs (123 atoms): 1,290 to 2,899 s each on 4 vCPUs (AMD EPYC, Intel Xeon).", "r²SCAN relaxation of the glass in the DFT code, 6 runs (123 atoms): 88 to 394 s each on 16 vCPUs (AMD EPYC, Intel Xeon).", "levels of the glass in the DFT code, once with HSE06 and twice with dielectric-dependent PBE0, 6 runs (123 atoms): 463 to 954 s each on 16 vCPUs (AMD EPYC, Intel Xeon).", "melt and quench of the insulator on the channel with PET-MAD, 10 runs (294 atoms): 777 to 1,402 s each on 16 vCPUs (AMD EPYC, Intel Xeon).", "r²SCAN relaxation of the stack in the DFT code, 10 runs (390 atoms): 213 to 458 s each on 16 vCPUs (AMD EPYC, Intel Xeon)."]}